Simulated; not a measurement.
{"formula": "YScS3", "space_group": "Pnma", "property": "Raman spectrum", "method": {"name": "harmonic modes at Γ, from force constants, Born charges and Raman tensors by perturbation theory in r²SCAN, with Placzek's formula for a powder's areas at 532 nm and 300 K, off resonance", "program": "The DFT code, with our own scripts for the modes, their symmetries and their areas", "known_error": "In our tests on 40 insulators, half of 110 measured Raman lines were met within 1.4%, and nine in ten within 7%; the line of largest area was the one that is measured strongest in 8 of 10 crystals (whose spectra we took from memory), and no efficiency was set against a measured one."}, "notes": ["Strongest means of largest area. Widths aren't calculated, and a narrow line may stand taller.", "Only a few kinds of bond are examined in naming a mode's motion, so it may also stretch others.", "The remaining notes are on the crystal's structure and ground state.", "The gap in r²SCAN is typically 20 to 30% too narrow, by our tests."], "caution": "Some of these results are doubtful; see the notes after them.", "values": {"lines_allowed_by_symmetry": 24, "strongest_line_cm-1": 185, "strongest_line_percent_of_area": 14, "strongest_line_efficiency_1e-9_per_cm_per_sr": 230, "total_efficiency_1e-9_per_cm_per_sr": 1700, "lines": [{"frequency_cm-1": 80, "symmetry": "B1g", "area_percent_of_strongest": 6, "kinetic_energy_and_motion": "Y 55%, S 45%"}, {"frequency_cm-1": 88, "symmetry": "B2g", "area_percent_of_strongest": 10, "kinetic_energy_and_motion": "Y 83%, S 17%"}, {"frequency_cm-1": 97, "symmetry": "B3g", "area_percent_of_strongest": 12, "kinetic_energy_and_motion": "Y 87%"}, {"frequency_cm-1": 101, "symmetry": "Ag", "area_percent_of_strongest": 63, "kinetic_energy_and_motion": "Y 81%, S 19%"}, {"frequency_cm-1": 126, "symmetry": "Ag", "area_percent_of_strongest": 21, "kinetic_energy_and_motion": "Y 77%, S 23%"}, {"frequency_cm-1": 156, "symmetry": "B2g", "area_percent_of_strongest": 58, "kinetic_energy_and_motion": "Y 72%, S 28%"}, {"frequency_cm-1": 173, "symmetry": "Ag", "area_percent_of_strongest": 23, "kinetic_energy_and_motion": "S 79%, Y 21%"}, {"frequency_cm-1": 176, "symmetry": "B3g", "area_percent_of_strongest": 10, "kinetic_energy_and_motion": "S 91%"}, {"frequency_cm-1": 179, "symmetry": "B1g", "area_percent_of_strongest": 16, "kinetic_energy_and_motion": "S 75%, Y 25%"}, {"frequency_cm-1": 185, "symmetry": "Ag", "area_percent_of_strongest": 100, "kinetic_energy_and_motion": "S 92%"}, {"frequency_cm-1": 186, "symmetry": "B2g", "area_percent_of_strongest": 1, "kinetic_energy_and_motion": "S 80%, Y 20%"}, {"frequency_cm-1": 207, "symmetry": "B2g", "area_percent_of_strongest": 6, "kinetic_energy_and_motion": "S 86%"}, {"frequency_cm-1": 226, "symmetry": "B1g", "area_percent_of_strongest": 17, "kinetic_energy_and_motion": "S 88%"}, {"frequency_cm-1": 253, "symmetry": "Ag", "area_percent_of_strongest": 99, "kinetic_energy_and_motion": "S 98%"}, {"frequency_cm-1": 255, "symmetry": "B3g", "area_percent_of_strongest": 20, "kinetic_energy_and_motion": "S 96%"}, {"frequency_cm-1": 270, "symmetry": "B3g", "area_percent_of_strongest": 50, "kinetic_energy_and_motion": "S 100%; stretches Sc–S"}, {"frequency_cm-1": 274, "symmetry": "B2g", "area_percent_of_strongest": 44, "kinetic_energy_and_motion": "S 94%"}, {"frequency_cm-1": 275, "symmetry": "Ag", "area_percent_of_strongest": 41, "kinetic_energy_and_motion": "S 89%"}, {"frequency_cm-1": 284, "symmetry": "B1g", "area_percent_of_strongest": 18, "kinetic_energy_and_motion": "S 99%; stretches Sc–S"}, {"frequency_cm-1": 298, "symmetry": "Ag", "area_percent_of_strongest": 93, "kinetic_energy_and_motion": "S 100%; stretches Sc–S"}, {"frequency_cm-1": 304, "symmetry": "B2g", "area_percent_of_strongest": 7, "kinetic_energy_and_motion": "S 96%"}, {"frequency_cm-1": 329, "symmetry": "B1g", "area_percent_of_strongest": "<1", "kinetic_energy_and_motion": "S 93%; stretches Sc–S"}, {"frequency_cm-1": 354, "symmetry": "B2g", "area_percent_of_strongest": 4, "kinetic_energy_and_motion": "S 100%; stretches Sc–S"}, {"frequency_cm-1": 359, "symmetry": "B3g", "area_percent_of_strongest": 4, "kinetic_energy_and_motion": "S 100%; stretches Sc–S"}], "optical_modes_by_where_symmetry_allows_them": {"Raman": "7Ag + 5B1g + 7B2g + 5B3g", "infrared": "9B1u + 7B2u + 9B3u", "neither Raman nor infrared": "8Au"}, "mean_electronic_permittivity": 7.19}, "structure": {"cell": {"a": 7.006, "b": 9.522, "c": 6.385}, "sites": [["Y", "4c", 0.0998, 0.25, 0.4601], ["Sc", "4a", 0, 0, 0], ["S", "4c", 0.4518, 0.25, 0.6435], ["S", "8d", 0.1849, 0.5708, 0.6768]], "relaxed_in": "r²SCAN", "starting_structure": "a calculated one from the Materials Project"}, "ground_state": {"method": "r²SCAN", "program": "dft", "energy_above_hull_meV_per_atom": 11, "magnetic_order": "none"}, "notes_on_the_results": {"notes": ["The line at 253 cm⁻¹ is 99% as strong as the strongest, so a small error could make them change places.", "In the vibration at 185 cm⁻¹, with the largest move of an atom taken as 0.1 Å, the first-order changes of length include +0.01 to +0.03 Å for Sc–S (2.53 to 2.57 Å long, and changing most at 2.57) and −0.07 to +0.04 Å for Y–S (2.73 to 2.91 Å long, and changing most at 2.73).", "For the three strongest lines, the sites with at least 15% of the kinetic energy are: S1 (72%) and S2 (20%) in the Ag line at 185 cm⁻¹; S2 (97%) in the Ag line at 253 cm⁻¹; S2 (74%) and S1 (26%) in the Ag line at 298 cm⁻¹. An element's sites are numbered in the structure's order.", "With a least direct gap of only 2.25 eV in r²SCAN, the Raman strengths are rough, and in our test a gap of 1.2 eV gave ZnO the wrong strongest line. They grow fast as a gap narrows, so any error in the gap shows in them, and a laser of 2.33 eV that is near the real gap, or above it, gives other strengths, by resonance.", "A separate calculation of its harmonic spectrum, by frozen waves, found no imaginary mode at its own wavevectors."]}, "run_times": {"this_property": ["r²SCAN DFPT Γ-point phonons, permittivity and Born charges with their ground state (20 atoms, 36 k-points, further k-points of its own for the field's response): 54 s on 16 vCPUs (AMD EPYC).", "r²SCAN DFPT Raman tensors and χ⁽²⁾ with their ground state (20 atoms, 48 k-points, 120-point k-mesh for the density and further k-points of its own for the field's response): 6.7 min on 16 vCPUs (Intel Xeon).", "Together these used 2.0 vCPU-hours."]}}